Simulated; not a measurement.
{"formula": "Y2Ru3Ir", "space_group": "P6_3/mmc", "property": "Mössbauer parameters", "of": {"nucleus": "99Ru"}, "method": {"name": "r²SCAN", "program": "dft", "known_error": "In our tests its isomer shifts missed 11 measured ones by 0.06 mm/s on average, of a range of 1.9."}, "notes": ["The parameters are for atoms at rest. Velocities are for the γ ray of 89.4 keV. The coupling is eQVzz, for the excited level's tabulated quadrupole moment Q of +231 mb (Stone, IAEA, INDC(NDS)-0833, 2021).", "The isomer shift is against Ru metal, from the density at the nucleus by a straight line that is fitted to the measured shifts of 11 sites. Four of those are complex ions, which we calculated in salts of our own choice. We haven't compared this nucleus's calculated couplings with measured ones.", "Spin–orbit coupling is left out, which can move the gradients at and beside Ir. In our tests it moved some heavy elements' by next to nothing, and Bi's in Bi₂Se₃ by over half.", "Where the asymmetry is near 1, the signs and Vzz's axis say little."], "caution": "The crystal's structure or ground state is in some doubt; see the notes after the results.", "structure": {"cell": {"a": 5.216, "c": 8.989}, "sites": [["Y", "4f", "1/3", "2/3", 0.0697], ["Ru", "6h", 0.829, 0.658, 0.25], ["Ir", "2a", 0, 0, 0]], "relaxed_in": "r²SCAN", "starting_structure": "a guess, made by putting other elements into another crystal's structure, and relaxing or resizing it with learned potentials"}, "values": {"sites": {"Ru": {"isomer_shift_mm_per_s": 0.14, "quadrupole_coupling_mm_per_s": 0.1, "Vzz_1e21_V_per_m2": 1.26, "asymmetry": 0.92, "Vzz_axis": "at right angles to c"}}}, "ground_state": {"method": "r²SCAN", "program": "dft", "energy_above_hull_meV_per_atom": 0, "magnetic_order": "none"}, "notes_on_the_results": {"notes": ["By Löwdin's projections, Ru's d orbitals hold 7.30 electrons, and dxy + dx²−y² − (dxz + dyz)/2 − dz² is +0.30, with z along the axis of Vzz. These counts move charge from anions to cations, so they compare only between sites with like neighbours, and to about 0.03 electron. A positive imbalance makes Vzz more positive, but uneven p orbitals, which aren't counted, often outweigh it.", "The remaining notes are on the crystal's structure and ground state.", "Learned potentials relaxed some other structures of this formula and put them higher, and DFT didn't calculate them, so one may still be lower."]}, "run_times": {"this_property": ["r²SCAN single point with electric field gradients (12 atoms, 1,008 k-points): 9 s on 16 vCPUs (AMD EPYC).", "r²SCAN single point with electric field gradients (12 atoms, 600 k-points): 18 s on 4 vCPUs (AMD EPYC).", "r²SCAN single point (12 atoms, 600 k-points): 40 s on 4 vCPUs (Intel Xeon).", "Together these used 6.3 vCPU-minutes."]}}